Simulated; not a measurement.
{"series": "A free film of antipolar orthorhombic (Pbca) HfO2 with (100) faces, 6 layers of cations thick, bare", "what_changes": "the strain", "about": "These values are gathered from the members' own records, and the series may have further members that aren't given here. A pair of members is compared in the methods that have both. The methods disagree on it if two put it in opposite orders, each by more than any stated margin, and it's otherwise too close to tell if one is within that margin. Signs are counted likewise. A percentage is null where the mean size is within the margin. Agreement between methods doesn't show that they're right.", "quantities": [{"quantity": "the mean surface energy of its two faces, in J/m²", "methods_and_checks": ["Single points, in VASP unless another code is named, on r²SCAN+rVV10 structures that the learned potential PET-MAD searched, at 0 K with static nuclei. One-shot HSE06 is HSE06's energy and levels on r²SCAN+rVV10's orbitals, without self-consistency. r²SCAN+rVV10's bare surface energies, as means over Wulff shapes, against 17 measured on oxides, nearly all by calorimetry on powders: 28% off on average (our mark is 25%), and 7 are too large in size; the changes between them are 79% off (mark 50%), and 37 of 49 go the right way. This missed our marks. The measurements disagree too: monoclinic ZrO2 has 3.45 J/m² by its heat of solution (Radha et al., 2009), and 1.93 by that of adsorbing water (Drazin and Castro, 2015). r²SCAN+rVV10's shifts of the outer atoms, against 18 from diffraction on TiO2, Al2O3, MgO and ZnO: 64% off on average (our mark is 40%), and 12 are too large in size; 16 of 18 have the right sign. This missed our marks. A search with twice the effort, from another seed, found a lower form, by over 0.02 J/m², in 0 of 40 bare films that keep their phase. The largest gain was 0.00 J/m², or 0% of their mean surface energy. The records give the forms so found, but a film with no such start may have missed as much."], "members": [{"member": "at -3% biaxial strain", "note": "A film that we count as having left this phase is 0.46 J/m² lower in r²SCAN+rVV10. Any faces with which it leaves its phase are passed over, so its faces needn't be those that it has at other thicknesses. It may be partway to the polar orthorhombic (Pca2₁) phase, whose crystal, turned and evenly strained, fits its middle better than its own does: the atoms are a root-mean-square 0.23 Å off, against 0.25. It lies on another cut of the crystal than the one that breaks the fewest bonds, on which it ended higher or left its phase. Like films may lie on either cut, and a difference between them can be mainly due to that. Though it passes our marks, it may lie between the polar and antipolar phases, so its energy and stress aren't counted as its faces' own."}, {"member": "at -1.5% biaxial strain", "note": "A film that we count as having left this phase is 0.48 J/m² lower in r²SCAN+rVV10. Any faces with which it leaves its phase are passed over, so its faces needn't be those that it has at other thicknesses. It may be partway to the polar orthorhombic (Pca2₁) phase, whose crystal, turned and evenly strained, fits its middle better than its own does: the atoms are a root-mean-square 0.25 Å off, against 0.27. It lies on another cut of the crystal than the one that breaks the fewest bonds, on which it ended higher or left its phase. Like films may lie on either cut, and a difference between them can be mainly due to that. Though it passes our marks, it may lie between the polar and antipolar phases, so its energy and stress aren't counted as its faces' own."}, {"member": "at its crystal's own lattice", "note": "A film that we count as having left this phase is 0.37 J/m² lower in r²SCAN+rVV10. Any faces with which it leaves its phase are passed over, so its faces needn't be those that it has at other thicknesses.", "r²SCAN+rVV10": 2.371, "r²SCAN": 2.112, "PBEsol": 1.949, "LDA": 2.168, "one-shot HSE06": 1.958, "HSE06": 1.951}, {"member": "at +1.5% biaxial strain", "note": "A film that we count as having left this phase is 0.23 J/m² lower in r²SCAN+rVV10. Any faces with which it leaves its phase are passed over, so its faces needn't be those that it has at other thicknesses.", "r²SCAN+rVV10": 2.268, "r²SCAN": 2.015, "PBEsol": 1.853, "LDA": 2.061, "one-shot HSE06": 1.859, "HSE06": 1.853}, {"member": "at +3% biaxial strain", "note": "A film that we count as having left this phase is 0.22 J/m² lower in r²SCAN+rVV10. Any faces with which it leaves its phase are passed over, so its faces needn't be those that it has at other thicknesses.", "r²SCAN+rVV10": 2.157, "r²SCAN": 1.908, "PBEsol": 1.749, "LDA": 1.949, "one-shot HSE06": 1.752, "HSE06": 1.745}, {"member": "with its lattice free", "note": "It isn't the lowest form, as even at the crystal's own lattice a film that we count as having left this phase lies 0.35 J/m² lower in r²SCAN+rVV10.", "r²SCAN+rVV10": 2.356, "r²SCAN": 2.092, "PBEsol": 1.934, "LDA": 2.166, "one-shot HSE06": 1.938, "HSE06": 1.932}], "agreement": {"margin": 0.02, "all methods": {"on_each_member's_sign": {"agree": 4, "disagree": 0}, "on_each_pair's_order": {"agree": 5, "disagree": 0, "too_close_to_tell": 1}}, "r²SCAN against r²SCAN+rVV10": {"on_each_member's_sign": {"agree": 4, "disagree": 0}, "on_each_pair's_order": {"agree": 5, "disagree": 0, "too_close_to_tell": 1}, "mean_difference": -0.256, "mean_absolute_difference_as_percent_of_the_mean_size": 11.2, "mean_absolute_difference_in_changes_between_members_as_percent_of_their_mean_size": 7.0}, "PBEsol against r²SCAN+rVV10": {"on_each_member's_sign": {"agree": 4, "disagree": 0}, "on_each_pair's_order": {"agree": 5, "disagree": 0, "too_close_to_tell": 1}, "mean_difference": -0.417, "mean_absolute_difference_as_percent_of_the_mean_size": 18.2, "mean_absolute_difference_in_changes_between_members_as_percent_of_their_mean_size": 6.7}, "LDA against r²SCAN+rVV10": {"on_each_member's_sign": {"agree": 4, "disagree": 0}, "on_each_pair's_order": {"agree": 5, "disagree": 0, "too_close_to_tell": 1}, "mean_difference": -0.202, "mean_absolute_difference_as_percent_of_the_mean_size": 8.8, "mean_absolute_difference_in_changes_between_members_as_percent_of_their_mean_size": 7.9}, "one-shot HSE06 against r²SCAN+rVV10": {"on_each_member's_sign": {"agree": 4, "disagree": 0}, "on_each_pair's_order": {"agree": 5, "disagree": 0, "too_close_to_tell": 1}, "mean_difference": -0.411, "mean_absolute_difference_as_percent_of_the_mean_size": 18.0, "mean_absolute_difference_in_changes_between_members_as_percent_of_their_mean_size": 5.9}, "HSE06 against r²SCAN+rVV10": {"on_each_member's_sign": {"agree": 4, "disagree": 0}, "on_each_pair's_order": {"agree": 5, "disagree": 0, "too_close_to_tell": 1}, "mean_difference": -0.418, "mean_absolute_difference_as_percent_of_the_mean_size": 18.3, "mean_absolute_difference_in_changes_between_members_as_percent_of_their_mean_size": 5.6}}}, {"quantity": "the film's energy over the compound's usual crystal, in meV per cation", "methods_and_checks": ["Single points, in VASP unless another code is named, on r²SCAN+rVV10 structures that the learned potential PET-MAD searched, at 0 K with static nuclei. One-shot HSE06 is HSE06's energy and levels on r²SCAN+rVV10's orbitals, without self-consistency. r²SCAN+rVV10's bare surface energies, as means over Wulff shapes, against 17 measured on oxides, nearly all by calorimetry on powders: 28% off on average (our mark is 25%), and 7 are too large in size; the changes between them are 79% off (mark 50%), and 37 of 49 go the right way. This missed our marks. The measurements disagree too: monoclinic ZrO2 has 3.45 J/m² by its heat of solution (Radha et al., 2009), and 1.93 by that of adsorbing water (Drazin and Castro, 2015). r²SCAN+rVV10's shifts of the outer atoms, against 18 from diffraction on TiO2, Al2O3, MgO and ZnO: 64% off on average (our mark is 40%), and 12 are too large in size; 16 of 18 have the right sign. This missed our marks. A search with twice the effort, from another seed, found a lower form, by over 0.02 J/m², in 0 of 40 bare films that keep their phase. The largest gain was 0.00 J/m², or 0% of their mean surface energy. The records give the forms so found, but a film with no such start may have missed as much."], "members": [{"member": "at -3% biaxial strain", "note": "A film that we count as having left this phase is 0.46 J/m² lower in r²SCAN+rVV10. Any faces with which it leaves its phase are passed over, so its faces needn't be those that it has at other thicknesses. It may be partway to the polar orthorhombic (Pca2₁) phase, whose crystal, turned and evenly strained, fits its middle better than its own does: the atoms are a root-mean-square 0.23 Å off, against 0.25. It lies on another cut of the crystal than the one that breaks the fewest bonds, on which it ended higher or left its phase. Like films may lie on either cut, and a difference between them can be mainly due to that. Though it passes our marks, it may lie between the polar and antipolar phases, so its energy and stress aren't counted as its faces' own.", "r²SCAN+rVV10": 702.8, "r²SCAN": 652.6, "PBEsol": 616.0, "LDA": 654.7, "one-shot HSE06": 612.8, "HSE06": 611.1}, {"member": "at -1.5% biaxial strain", "note": "A film that we count as having left this phase is 0.48 J/m² lower in r²SCAN+rVV10. Any faces with which it leaves its phase are passed over, so its faces needn't be those that it has at other thicknesses. It may be partway to the polar orthorhombic (Pca2₁) phase, whose crystal, turned and evenly strained, fits its middle better than its own does: the atoms are a root-mean-square 0.25 Å off, against 0.27. It lies on another cut of the crystal than the one that breaks the fewest bonds, on which it ended higher or left its phase. Like films may lie on either cut, and a difference between them can be mainly due to that. Though it passes our marks, it may lie between the polar and antipolar phases, so its energy and stress aren't counted as its faces' own.", "r²SCAN+rVV10": 684.3, "r²SCAN": 626.5, "PBEsol": 598.0, "LDA": 658.9, "one-shot HSE06": 590.1, "HSE06": 588.8}, {"member": "at its crystal's own lattice", "note": "A film that we count as having left this phase is 0.37 J/m² lower in r²SCAN+rVV10. Any faces with which it leaves its phase are passed over, so its faces needn't be those that it has at other thicknesses.", "r²SCAN+rVV10": 672.4, "r²SCAN": 621.8, "PBEsol": 575.3, "LDA": 622.0, "one-shot HSE06": 592.4, "HSE06": 591.5}, {"member": "at +1.5% biaxial strain", "note": "A film that we count as having left this phase is 0.23 J/m² lower in r²SCAN+rVV10. Any faces with which it leaves its phase are passed over, so its faces needn't be those that it has at other thicknesses.", "r²SCAN+rVV10": 684.0, "r²SCAN": 627.0, "PBEsol": 583.5, "LDA": 649.3, "one-shot HSE06": 601.5, "HSE06": 600.8}, {"member": "at +3% biaxial strain", "note": "A film that we count as having left this phase is 0.22 J/m² lower in r²SCAN+rVV10. Any faces with which it leaves its phase are passed over, so its faces needn't be those that it has at other thicknesses.", "r²SCAN+rVV10": 730.9, "r²SCAN": 667.8, "PBEsol": 625.6, "LDA": 710.6, "one-shot HSE06": 646.5, "HSE06": 645.8}, {"member": "with its lattice free", "note": "It isn't the lowest form, as even at the crystal's own lattice a film that we count as having left this phase lies 0.35 J/m² lower in r²SCAN+rVV10.", "r²SCAN+rVV10": 668.5, "r²SCAN": 616.3, "PBEsol": 571.2, "LDA": 621.5, "one-shot HSE06": 587.1, "HSE06": 586.2}], "agreement": {"margin": 3.0, "all methods": {"on_each_member's_sign": {"agree": 6, "disagree": 0}, "on_each_pair's_order": {"agree": 10, "disagree": 2, "too_close_to_tell": 3}}, "r²SCAN against r²SCAN+rVV10": {"on_each_member's_sign": {"agree": 6, "disagree": 0}, "on_each_pair's_order": {"agree": 14, "disagree": 0, "too_close_to_tell": 1}, "mean_difference": -55.1, "mean_absolute_difference_as_percent_of_the_mean_size": 8.0, "mean_absolute_difference_in_changes_between_members_as_percent_of_their_mean_size": 22.5}, "PBEsol against r²SCAN+rVV10": {"on_each_member's_sign": {"agree": 6, "disagree": 0}, "on_each_pair's_order": {"agree": 14, "disagree": 0, "too_close_to_tell": 1}, "mean_difference": -95.5, "mean_absolute_difference_as_percent_of_the_mean_size": 13.8, "mean_absolute_difference_in_changes_between_members_as_percent_of_their_mean_size": 33.8}, "LDA against r²SCAN+rVV10": {"on_each_member's_sign": {"agree": 6, "disagree": 0}, "on_each_pair's_order": {"agree": 12, "disagree": 1, "too_close_to_tell": 2}, "mean_difference": -37.6, "mean_absolute_difference_as_percent_of_the_mean_size": 5.5, "mean_absolute_difference_in_changes_between_members_as_percent_of_their_mean_size": 57.2}, "one-shot HSE06 against r²SCAN+rVV10": {"on_each_member's_sign": {"agree": 6, "disagree": 0}, "on_each_pair's_order": {"agree": 12, "disagree": 0, "too_close_to_tell": 3}, "mean_difference": -85.4, "mean_absolute_difference_as_percent_of_the_mean_size": 12.4, "mean_absolute_difference_in_changes_between_members_as_percent_of_their_mean_size": 24.5}, "HSE06 against r²SCAN+rVV10": {"on_each_member's_sign": {"agree": 6, "disagree": 0}, "on_each_pair's_order": {"agree": 12, "disagree": 0, "too_close_to_tell": 3}, "mean_difference": -86.4, "mean_absolute_difference_as_percent_of_the_mean_size": 12.5, "mean_absolute_difference_in_changes_between_members_as_percent_of_their_mean_size": 25.6}}}, {"quantity": "the film's gap, in eV", "methods_and_checks": ["Single points, in VASP unless another code is named, on r²SCAN+rVV10 structures that the learned potential PET-MAD searched, at 0 K with static nuclei. One-shot HSE06 is HSE06's energy and levels on r²SCAN+rVV10's orbitals, without self-consistency. The crystals' ionisation energies in HSE06, one-shot or self-consistent, against 9 from photoemission on oxides and GaN: 7% off on average (our mark is 10%), and 3 are too large in size; the changes between them are 71% off (mark 50%), and 24 of 27 go the right way. This missed our marks. A search with twice the effort, from another seed, found a lower form, by over 0.02 J/m², in 0 of 40 bare films that keep their phase. The largest gain was 0.00 J/m², or 0% of their mean surface energy. The records give the forms so found, but a film with no such start may have missed as much. One-shot gaps are wider than self-consistent ones by 10% in TiO2, 32% in CeO2, and within 5% of them in our other compounds that had both."], "members": [{"member": "at -3% biaxial strain", "note": "A film that we count as having left this phase is 0.46 J/m² lower in r²SCAN+rVV10. Any faces with which it leaves its phase are passed over, so its faces needn't be those that it has at other thicknesses. It may be partway to the polar orthorhombic (Pca2₁) phase, whose crystal, turned and evenly strained, fits its middle better than its own does: the atoms are a root-mean-square 0.23 Å off, against 0.25. It lies on another cut of the crystal than the one that breaks the fewest bonds, on which it ended higher or left its phase. Like films may lie on either cut, and a difference between them can be mainly due to that. Though it passes our marks, it may lie between the polar and antipolar phases, so its energy and stress aren't counted as its faces' own.", "r²SCAN+rVV10": 4.31, "one-shot HSE06": 5.56, "HSE06": 5.45}, {"member": "at -1.5% biaxial strain", "note": "A film that we count as having left this phase is 0.48 J/m² lower in r²SCAN+rVV10. Any faces with which it leaves its phase are passed over, so its faces needn't be those that it has at other thicknesses. It may be partway to the polar orthorhombic (Pca2₁) phase, whose crystal, turned and evenly strained, fits its middle better than its own does: the atoms are a root-mean-square 0.25 Å off, against 0.27. It lies on another cut of the crystal than the one that breaks the fewest bonds, on which it ended higher or left its phase. Like films may lie on either cut, and a difference between them can be mainly due to that. Though it passes our marks, it may lie between the polar and antipolar phases, so its energy and stress aren't counted as its faces' own.", "r²SCAN+rVV10": 4.21, "one-shot HSE06": 5.47, "HSE06": 5.35}, {"member": "at its crystal's own lattice", "note": "A film that we count as having left this phase is 0.37 J/m² lower in r²SCAN+rVV10. Any faces with which it leaves its phase are passed over, so its faces needn't be those that it has at other thicknesses.", "r²SCAN+rVV10": 4.32, "one-shot HSE06": 5.5, "HSE06": 5.39}, {"member": "at +1.5% biaxial strain", "note": "A film that we count as having left this phase is 0.23 J/m² lower in r²SCAN+rVV10. Any faces with which it leaves its phase are passed over, so its faces needn't be those that it has at other thicknesses.", "r²SCAN+rVV10": 4.21, "one-shot HSE06": 5.39, "HSE06": 5.28}, {"member": "at +3% biaxial strain", "note": "A film that we count as having left this phase is 0.22 J/m² lower in r²SCAN+rVV10. Any faces with which it leaves its phase are passed over, so its faces needn't be those that it has at other thicknesses.", "r²SCAN+rVV10": 4.15, "one-shot HSE06": 5.33, "HSE06": 5.21}, {"member": "with its lattice free", "note": "It isn't the lowest form, as even at the crystal's own lattice a film that we count as having left this phase lies 0.35 J/m² lower in r²SCAN+rVV10.", "r²SCAN+rVV10": 4.29, "one-shot HSE06": 5.47, "HSE06": 5.36}], "agreement": {"margin": 0.05, "all methods": {"on_each_member's_sign": {"agree": 6, "disagree": 0}, "on_each_pair's_order": {"agree": 9, "disagree": 0, "too_close_to_tell": 6}}, "one-shot HSE06 against r²SCAN+rVV10": {"on_each_member's_sign": {"agree": 6, "disagree": 0}, "on_each_pair's_order": {"agree": 9, "disagree": 0, "too_close_to_tell": 6}, "mean_difference": 1.2, "mean_absolute_difference_as_percent_of_the_mean_size": 28.4, "mean_absolute_difference_in_changes_between_members_as_percent_of_their_mean_size": 49.6}, "HSE06 against r²SCAN+rVV10": {"on_each_member's_sign": {"agree": 6, "disagree": 0}, "on_each_pair's_order": {"agree": 9, "disagree": 0, "too_close_to_tell": 6}, "mean_difference": 1.09, "mean_absolute_difference_as_percent_of_the_mean_size": 25.7, "mean_absolute_difference_in_changes_between_members_as_percent_of_their_mean_size": 49.6}}}, {"quantity": "the crystal's ionisation energy through the film's faces, as their mean, in eV", "methods_and_checks": ["Single points, in VASP unless another code is named, on r²SCAN+rVV10 structures that the learned potential PET-MAD searched, at 0 K with static nuclei. One-shot HSE06 is HSE06's energy and levels on r²SCAN+rVV10's orbitals, without self-consistency. The crystals' ionisation energies in HSE06, one-shot or self-consistent, against 9 from photoemission on oxides and GaN: 7% off on average (our mark is 10%), and 3 are too large in size; the changes between them are 71% off (mark 50%), and 24 of 27 go the right way. This missed our marks. A search with twice the effort, from another seed, found a lower form, by over 0.02 J/m², in 0 of 40 bare films that keep their phase. The largest gain was 0.00 J/m², or 0% of their mean surface energy. The records give the forms so found, but a film with no such start may have missed as much. One-shot gaps are wider than self-consistent ones by 10% in TiO2, 32% in CeO2, and within 5% of them in our other compounds that had both."], "members": [{"member": "at -3% biaxial strain", "note": "A film that we count as having left this phase is 0.46 J/m² lower in r²SCAN+rVV10. Any faces with which it leaves its phase are passed over, so its faces needn't be those that it has at other thicknesses. It may be partway to the polar orthorhombic (Pca2₁) phase, whose crystal, turned and evenly strained, fits its middle better than its own does: the atoms are a root-mean-square 0.23 Å off, against 0.25. It lies on another cut of the crystal than the one that breaks the fewest bonds, on which it ended higher or left its phase. Like films may lie on either cut, and a difference between them can be mainly due to that. Though it passes our marks, it may lie between the polar and antipolar phases, so its energy and stress aren't counted as its faces' own."}, {"member": "at -1.5% biaxial strain", "note": "A film that we count as having left this phase is 0.48 J/m² lower in r²SCAN+rVV10. Any faces with which it leaves its phase are passed over, so its faces needn't be those that it has at other thicknesses. It may be partway to the polar orthorhombic (Pca2₁) phase, whose crystal, turned and evenly strained, fits its middle better than its own does: the atoms are a root-mean-square 0.25 Å off, against 0.27. It lies on another cut of the crystal than the one that breaks the fewest bonds, on which it ended higher or left its phase. Like films may lie on either cut, and a difference between them can be mainly due to that. Though it passes our marks, it may lie between the polar and antipolar phases, so its energy and stress aren't counted as its faces' own."}, {"member": "at its crystal's own lattice", "note": "A film that we count as having left this phase is 0.37 J/m² lower in r²SCAN+rVV10. Any faces with which it leaves its phase are passed over, so its faces needn't be those that it has at other thicknesses.", "r²SCAN+rVV10": 7.98, "one-shot HSE06": 8.74, "HSE06": 8.73}, {"member": "at +1.5% biaxial strain", "note": "A film that we count as having left this phase is 0.23 J/m² lower in r²SCAN+rVV10. Any faces with which it leaves its phase are passed over, so its faces needn't be those that it has at other thicknesses.", "r²SCAN+rVV10": 8.07, "one-shot HSE06": 8.83, "HSE06": 8.83}, {"member": "at +3% biaxial strain", "note": "A film that we count as having left this phase is 0.22 J/m² lower in r²SCAN+rVV10. Any faces with which it leaves its phase are passed over, so its faces needn't be those that it has at other thicknesses.", "r²SCAN+rVV10": 8.06, "one-shot HSE06": 8.79, "HSE06": 8.8}, {"member": "with its lattice free", "note": "It isn't the lowest form, as even at the crystal's own lattice a film that we count as having left this phase lies 0.35 J/m² lower in r²SCAN+rVV10.", "r²SCAN+rVV10": 8.07, "one-shot HSE06": 8.83, "HSE06": 8.82}], "agreement": {"margin": 0.05, "all methods": {"on_each_member's_sign": {"agree": 4, "disagree": 0}, "on_each_pair's_order": {"agree": 2, "disagree": 0, "too_close_to_tell": 4}}, "one-shot HSE06 against r²SCAN+rVV10": {"on_each_member's_sign": {"agree": 4, "disagree": 0}, "on_each_pair's_order": {"agree": 2, "disagree": 0, "too_close_to_tell": 4}, "mean_difference": 0.752, "mean_absolute_difference_as_percent_of_the_mean_size": 9.4, "mean_absolute_difference_in_changes_between_members_as_percent_of_their_mean_size": null}, "HSE06 against r²SCAN+rVV10": {"on_each_member's_sign": {"agree": 4, "disagree": 0}, "on_each_pair's_order": {"agree": 3, "disagree": 0, "too_close_to_tell": 3}, "mean_difference": 0.75, "mean_absolute_difference_as_percent_of_the_mean_size": 9.3, "mean_absolute_difference_in_changes_between_members_as_percent_of_their_mean_size": null}}}, {"quantity": "the mean surface stress, in N/m", "methods_and_checks": ["Single points, in VASP unless another code is named, on r²SCAN+rVV10 structures that the learned potential PET-MAD searched, at 0 K with static nuclei. One-shot HSE06 is HSE06's energy and levels on r²SCAN+rVV10's orbitals, without self-consistency. It hasn't been checked against measurements. A search with twice the effort, from another seed, found a lower form, by over 0.02 J/m², in 0 of 40 bare films that keep their phase. The largest gain was 0.00 J/m², or 0% of their mean surface energy. The records give the forms so found, but a film with no such start may have missed as much."], "members": [{"member": "at -3% biaxial strain", "note": "A film that we count as having left this phase is 0.46 J/m² lower in r²SCAN+rVV10. Any faces with which it leaves its phase are passed over, so its faces needn't be those that it has at other thicknesses. It may be partway to the polar orthorhombic (Pca2₁) phase, whose crystal, turned and evenly strained, fits its middle better than its own does: the atoms are a root-mean-square 0.23 Å off, against 0.25. It lies on another cut of the crystal than the one that breaks the fewest bonds, on which it ended higher or left its phase. Like films may lie on either cut, and a difference between them can be mainly due to that. Though it passes our marks, it may lie between the polar and antipolar phases, so its energy and stress aren't counted as its faces' own."}, {"member": "at -1.5% biaxial strain", "note": "A film that we count as having left this phase is 0.48 J/m² lower in r²SCAN+rVV10. Any faces with which it leaves its phase are passed over, so its faces needn't be those that it has at other thicknesses. It may be partway to the polar orthorhombic (Pca2₁) phase, whose crystal, turned and evenly strained, fits its middle better than its own does: the atoms are a root-mean-square 0.25 Å off, against 0.27. It lies on another cut of the crystal than the one that breaks the fewest bonds, on which it ended higher or left its phase. Like films may lie on either cut, and a difference between them can be mainly due to that. Though it passes our marks, it may lie between the polar and antipolar phases, so its energy and stress aren't counted as its faces' own."}, {"member": "at its crystal's own lattice", "note": "A film that we count as having left this phase is 0.37 J/m² lower in r²SCAN+rVV10. Any faces with which it leaves its phase are passed over, so its faces needn't be those that it has at other thicknesses.", "r²SCAN+rVV10": -0.75}, {"member": "at +1.5% biaxial strain", "note": "A film that we count as having left this phase is 0.23 J/m² lower in r²SCAN+rVV10. Any faces with which it leaves its phase are passed over, so its faces needn't be those that it has at other thicknesses.", "r²SCAN+rVV10": -1.36}, {"member": "at +3% biaxial strain", "note": "A film that we count as having left this phase is 0.22 J/m² lower in r²SCAN+rVV10. Any faces with which it leaves its phase are passed over, so its faces needn't be those that it has at other thicknesses.", "r²SCAN+rVV10": -1.7}]}]}